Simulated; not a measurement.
{"formula": "Cs2Tl3AgF12", "space_group": "R-3m", "property": "relaxed structure and formation energy", "method": {"name": "r²SCAN", "program": "our DFT code", "known_error": "On oxides and halides in our tests, it missed measured formation enthalpies by 0.07 eV per atom and volumes by 1% on average. Its competing phases and elements may have used any of our builds. Put on one zero, their energies agreed within 0.13 meV per atom in nine of ten, but about one magnetic run in fifty ended in another state."}, "notes": ["A learned potential took the relaxation's first steps, and DFT finished it. No distortion of lower symmetry was looked for, except any that an order of spins or orbitals brings, so the crystal may be unstable against one.", "The values with spin–orbit coupling rest on a further run, with no atom moved. All the others leave it out. In our tests on six compounds, our DFT code and VASP differed by 0.01 eV per atom on average in the coupling's effect on the formation energy.", "The hull is built from a list of measured and predicted phases of these elements, in the same method. Most of those were relaxed by a learned potential and then loosely by DFT, which in a few left the potential's cell as it was.", "In our tests the cohesive energies of 22 transition metals missed by 0.4 eV per atom on average, and a compound carries its elements' errors in proportion.", "Without spin–orbit coupling, which lowers free atoms of Tl, Pb, Bi and Po, the cohesive energy is too high.", "A label such as F1 counts that element's sites, in the structure's order.", "The formation energy is relative to bcc Cs, hcp Tl, fcc Ag and F₂ molecules.", "Our list of phases has no other structure of this formula, so none was compared.", "r²SCAN puts Cu's and Ag's filled d levels too high, so such a compound's gap is typically 1 to 2 eV too narrow, and can close.", "With spin–orbit coupling a gap in r²SCAN is usually too narrow, so it needn't be nearer the real one than the gap without."], "values": {"formation_energy_eV_per_atom": -2.15, "energy_above_hull_meV_per_atom": 46, "cohesive_energy_eV_per_atom": 3.32, "band_gap_eV": 1.16, "gap_is_direct": true, "least_direct_gap_eV": 1.16, "density_g_per_cm3": 5.6, "volume_Å3_per_atom": 20.03, "magnetic_order": "none", "formation_energy_with_spin_orbit_eV_per_atom": -2.128, "band_gap_with_spin_orbit_eV": 1.04, "least_direct_gap_with_spin_orbit_eV": 1.04, "dimensions_of_bonding": 3, "is_polar": false, "nearest_neighbours_Å": {"Tl–F": 2.08, "Ag–F": 2.47, "Cs–F": 3.09}, "neighbours": {"Cs": "9 F (3 at 3.09, 3 at 3.49 and 3 at 3.66 Å) [9 more F at 4.15 to 4.22 Å]", "Tl": "6 F (2 at 2.08 and 4 at 2.21 Å) [TlF₆ octahedron, angles 81 to 99°]", "Ag": "6 F at 2.47 Å", "F1": "2 Tl at 2.21 Å (140° apart) and 2 Cs at 3.49 and 3.66 Å", "F2": "1 Tl at 2.08 Å, 1 Ag at 2.47 Å (Tl–F–Ag 116°) and 1 Cs at 3.09 Å"}, "shortest_distances_of_other_pairs_Å": {"Tl–Ag": 3.86}, "lowest_mixture_of_other_formulas": [{"formula": "CsTl2F7", "space_group": "Cmmm", "share_of_atoms": 0.635, "formation_energy_eV_per_atom": -2.264, "structure_is_from": "Alexandria"}, {"formula": "Cs2TlAgF6", "space_group": "Fm-3m", "share_of_atoms": 0.238, "formation_energy_eV_per_atom": -2.319, "structure_is_from": "the Materials Project"}, {"formula": "TlAg2F5", "space_group": "Pnma", "share_of_atoms": 0.127, "formation_energy_eV_per_atom": -1.617, "structure_is_from": "Alexandria"}], "energy_above_that_mixture_meV_per_atom": 46}, "structure": {"cell": {"a": 8.298, "c": 18.138}, "sites": [["Cs", "6c", 0, 0, 0.3808], ["Tl", "9d", 0.5, 0, 0.5], ["Ag", "3a", 0, 0, 0], ["F", "18h", 0.1354, 0.8646, 0.1743], ["F", "18h", 0.1589, 0.8411, 0.948]], "relaxed_in": "r²SCAN", "before_relaxation": {"source": "a calculated one from the Alexandria database", "space_group": "R-3m", "cell": {"a": 8.422, "c": 18.699}, "sites": [["Cs", "6c", 0, 0, 0.3765], ["Tl", "9d", 0.5, 0, 0.5], ["Ag", "3a", 0, 0, 0], ["F", "18h", 0.1347, 0.8653, 0.1772], ["F", "18h", 0.1569, 0.8431, 0.9462]]}}, "notes_on_the_results": {"notes": ["Through its 6 F, Tl shares corners with 4 Tl (Tl–F–Tl 140°) and 2 Ag. Through its 6 F, Ag shares corners with 6 Tl. That count leaves out Cs.", "No moments survive from a start with parallel spins.", "The band gap is direct, at Γ."]}, "run_times": {"relaxation_and_ground_state": ["The learned potential PET-MAD, first guess at the structure, which DFT may not use (18 atoms): 12 s on 4 vCPUs (AMD EPYC).", "Our DFT code, r²SCAN single point, 2 runs (18 atoms, 3×3×3 k-mesh): 10 s and 26 s (spin-polarised) on 4 vCPUs (Intel Xeon).", "Our DFT code, r²SCAN relaxation, 2 runs (18 atoms, 3×3×3 k-mesh): 17 s (4 steps) and 24 s (6 steps) on 4 vCPUs (Intel Xeon).", "Our DFT code, r²SCAN relaxation (18 atoms, 5×5×5 k-mesh, 2 steps): 12 s on 16 vCPUs (Intel Xeon).", "Our DFT code, r²SCAN single point with band energies (18 atoms, 3×3×3 k-mesh, bands at 42 k-points): 12 s on 16 vCPUs (Intel Xeon).", "Our DFT code, r²SCAN single point with band energies (18 atoms, 3×3×3 k-mesh, bands at 3 k-points): 14 s on 4 vCPUs (Intel Xeon).", "Our DFT code, r²SCAN+SOC single point with band energies, 2 runs (18 atoms, 3×3×3 k-mesh): 10 s (with a search for the band edges over many further k-points) and 12 s (bands at 8 k-points) on 16 vCPUs (Intel Xeon).", "Together these used 19 vCPU-minutes."]}}